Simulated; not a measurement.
{"formula": "ScCrP", "space_group": "P-62m", "property": "orbital make-up of the electronic states", "method": {"name": "r²SCAN, with Löwdin's projections of the states", "program": "our DFT code", "known_error": "In our tests on 61 crystals, our DFT code and VASP agreed within 0.05 eV on a centre and 1 point on a share nine times in ten, but another choice of orbitals often changes a share by 10 to 60% of itself, and typically moves a centre by 0.1 eV, or by 0.3 for an early metal's d and 0.7 for a metal's p."}, "notes": ["Our DFT code projects the states on free atoms' orbitals, made orthogonal by Löwdin's method, and our own script averages over energy, so counts and shares are approximate.", "A shell's centre is the mean energy of the middle 80% of its filled states, over all its element's atoms, and its marks are the means around their 10% and 90% points. Its count includes its share of the bonds, so a formally empty shell has one too.", "Energies are from the Fermi level, and states are counted down to −17 eV. A shell may have gaps between its marks, so its centre is a mean and needn't be a level. Weight in a distant band can pull a mark far out, and the centre too.", "Densities of states are of both spins, and are converged to about 5%, except beside narrow peaks and in dips. Those at the Fermi level are averaged over about 0.1 eV, so beside a steep edge they take in its tail.", "The rest of the states lies in shells that aren't named, such as most elements' outer s, or in no orbital, as between the atoms. Most metals' empty p shells aren't projected on, so their neighbours' counts and shares take in part of that weight.", "The d shell of Sc is wide enough to take in part of the neighbours' states, so its weight in the filled states and at the Fermi level can be too high.", "The remaining notes are on the crystal's structure and ground state.", "r²SCAN puts the magnetic metals Cr, Fe and Co too low in energy beside many of their compounds, so one that has been made can seem unstable, most of all where that element is among its competing phases.", "A non-collinear magnetic order, of which none was calculated, may be lower.", "r²SCAN can give a metal moments that are too large, or that the real one lacks, and can choose the wrong order."], "caution": "The crystal's structure or ground state is in some doubt; see the notes after the results.", "structure": {"cell": {"a": 6.598, "c": 3.598}, "sites": [["Sc", "3f", 0.4048, 0, 0], ["Cr", "3g", 0.7587, 0, 0.5], ["P", "1a", 0, 0, 0], ["P", "2d", "1/3", "2/3", 0.5]], "relaxed_in": "r²SCAN", "starting_structure": "a calculated one from the Open Quantum Materials Database"}, "values": {"filled_shells": {"Sc 3d": {"electrons_per_atom": 2.0, "centre_eV": -2.66, "lower_mark_eV": -7.4, "upper_mark_eV": -0.5}, "Cr 3d": {"electrons_per_atom": 5.2, "centre_eV": -2.27, "lower_mark_eV": -5.0, "upper_mark_eV": -0.8}, "P 3p": {"electrons_per_atom": 3.9, "centre_eV": -4.51, "lower_mark_eV": -6.1, "upper_mark_eV": -2.5}}, "states_at_the_fermi_level_per_eV_per_atom": 0.48, "mean_states_per_eV_per_atom_in_ranges_from_the_fermi_level": {"−1.5 to 0 eV": 0.53, "−0.3 to 0 eV": 0.36, "0 to 0.3 eV": 0.48, "0 to 1.5 eV": 0.82}, "shares_at_the_fermi_level_percent": {"Cr 3d": 47, "Sc 3d": 42, "P 3p": 3, "the rest": 8}, "states_at_the_fermi_level_per_eV_per_atom_of_its_element": {"Sc 3d": 0.6, "Cr 3d": 0.67, "P 3p": 0.045}}, "ground_state": {"method": "r²SCAN", "program": "our DFT code", "energy_above_hull_meV_per_atom": 151, "magnetic_order": "antiferromagnetic"}, "notes_on_the_results": {"notes": ["Within 1.5 eV of the Fermi level the density of states, per eV and atom and averaged over about 0.1 eV, is highest (1.07) at +0.65 eV. Within 1.5 eV of the Fermi level it is lowest (0.18) at −0.35 eV.", "The remaining notes are on the crystal's structure and ground state.", "In its magnetic order, a distortion shifts atoms by up to 0.02 Å, which is averaged out in the structure that is given."]}, "run_times": {"this_property": ["Our DFT code, r²SCAN single point with density of states (18 atoms, 6×6×6 k-mesh, 12×12×12 k-mesh for the density of states, spin-polarised): 97 s on 16 vCPUs (AMD EPYC)."]}}